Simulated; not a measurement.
{"formula": "Sr2LaPt", "space_group": "P4/nmm", "property": "surface energy and work function", "of": {"face": "(0 0 1)", "terminations": ["Sr, with Pt at 3.01 Å beneath it as cut", "Sr, with Sr at 3.15 Å, Sr at 6.31 Å and Pt at 9.33 Å beneath it as cut"]}, "method": {"name": "r²SCAN on a slab", "program": "dft", "known_error": "In our r²SCAN tests, work functions were 0.2 eV too low on average and up to 0.7 (37 faces of 16 crystals), and five elements' mean surface energies within 21% of measurement; compounds' are untested."}, "notes": ["The surface stress is rough: in our test on one face of a metal, it went from 0.8 to 1.9 N/m with the mesh and the thickness.", "The cut breaks 22.4 Sr–Sr (4.35 Å) bonds per nm², for the two new faces together.", "The slab's two sides differ, so its energy and stress are their means, and any pair of numbers is in the order of the terminations.", "The slab is bare and stoichiometric. A learned potential (PET-OMat) chose its cut and starting positions, from which r²SCAN relaxed it, with its middle held. A reconstruction may have been missed, and no other thickness was tried.", "The values leave out spin–orbit coupling."], "caution": "Some of these results are doubtful; see the notes after them.", "values": {"mean_surface_energy_J_per_m2": 0.39, "work_function_eV": [2.5, 2.49], "mean_tensile_surface_stress_averaged_over_directions_N_per_m": 0.2, "outer_atoms_move_out_from_slab_middle_A": [{"Sr": -0.04}, {"Sr": -0.1}]}, "structure": {"origin_choice": 2, "cell": {"a": 4.224, "c": 18.621}, "sites": [["Sr", "2c", 0.25, 0.25, 0.0845], ["Sr", "2c", 0.25, 0.25, 0.7454], ["La", "2c", 0.25, 0.25, 0.4244], ["Pt", "2c", 0.25, 0.25, 0.5837]], "relaxed_in": "r²SCAN", "starting_structure": "a calculated one from the Alexandria database", "slab": {"atoms": 8, "thickness_A": 18.6, "surface_cell": {"a": 4.22, "b": 4.22, "gamma": 90.0}}}, "ground_state": {"method": "r²SCAN", "program": "dft", "energy_above_hull_meV_per_atom": 10, "magnetic_order": "none"}, "notes_on_the_results": {"notes": ["The atoms of so soft a crystal can stay where the learned potential left them, with forces under the limit, so the outer atoms' moves are unsure.", "Another cut of this face gives 0.4 J/m²."]}, "run_times": {"this_property": ["The learned potential PET-OMat, first guess at the structure, which DFT may not use (8 atoms): 10 s on 4 vCPUs (AMD EPYC).", "The learned potential PET-OMat, screening and relaxations of candidate slabs, 3 runs (at most 112 atoms): from 21 s (1 face) to 2.3 min (13 faces) on 16 vCPUs (AMD EPYC), summing to 3.1 min.", "r²SCAN relaxation in a fixed cell, 5 runs (cell with vacuum): from 16 s (8 atoms, 81 k-points, 4 steps) to 86 s (24 atoms, 18 k-points, 5 steps) on 16 vCPUs (Intel Xeon), summing to 4.3 min.", "r²SCAN single point, 5 runs (8 atoms): from 38 s (169 k-points, cell with vacuum) to 88 s (624 k-points) on 4 vCPUs (Intel Xeon), summing to 4.7 min.", "r²SCAN single point, 3 runs (24 atoms, 39 k-points, cell with vacuum): 52 to 68 s each on 16 vCPUs (Intel Xeon), summing to 3.1 min.", "Together these used 3.1 vCPU-hours.", "These runs were for 5 cuts of its faces together."]}}